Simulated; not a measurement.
{"formula": "Ag2SiSe3", "space_group": "P2_1/c", "property": "point defect", "of": {"defect": "interstitial H"}, "method": {"name": "r²SCAN supercell at one k-point, searched from several starting structures in PBEsol, corrected for its size, and set against HSE06's band edges", "program": "VASP 6.6.1, with our DFT code for the band edges and the permittivity, and pydefect 0.10.1 for the correction", "known_error": "Hydrogen's levels were 0.07 eV from measured ones on average in eight semiconductors; formation energies were 0.5 eV off for Schottky and Frenkel pairs, nearly all in halides, and a like calculation of neutral oxygen vacancies was 0.8 eV off."}, "notes": ["Charges from +1 to −1 were calculated, in a supercell of 48 atoms whose images lie 9.8 Å apart. There, at one mean-value k-point, away from Γ, VASP relaxed twelve defect structures with PBEsol, and then, with r²SCAN, the best at each charge that the defect held. A relaxation stops, often at its first step in the second functional, once it is predicted to gain under 4 meV more in the first or 8 meV in the second, and that gain is counted. One that runs out of steps may have up to 50 meV left. The size correction (after Kumagai and Oba) uses a static permittivity of 10.3 to 12.2 by axis.", "H₂ is taken as no richer than at 1000 K and 1 bar, and all else is at 0 K.", "Only its likeliest places were calculated, so a lower one may have been missed. Only the nearest neighbours are listed, so longer bonds may be left out.", "The remaining notes are on the crystal's structure and ground state.", "r²SCAN puts Cu's and Ag's filled d levels too high, so such a compound's gap is typically 0.6 to 1.1 eV too narrow, and can close."], "structure": {"cell": {"a": 6.865, "b": 6.967, "c": 13.838, "beta": 117.86}, "sites": [["Ag", "4e", 0.013, 0.1344, 0.3654], ["Ag", "4e", 0.266, 0.5412, 0.7605], ["Si", "4e", 0.341, 0.6551, 0.4993], ["Se", "4e", 0.0387, 0.7473, 0.8476], ["Se", "4e", 0.3448, 0.1772, 0.0239], ["Se", "4e", 0.3874, 0.6964, 0.1523]], "relaxed_in": "r²SCAN", "starting_structure": "a guess, made by putting other elements into another crystal's structure, and relaxing or resizing it with learned potentials"}, "values": {"host_band_gap_eV": 1.68, "stable_charges": [1, -1], "transition_levels": [{"charges": "+1/-1", "above_valence_band_eV": 0.85, "below_conduction_band_eV": 0.83}], "formation_energy_with_fermi_level_at_valence_band_top_eV": {"+1": 0.56, "-1": 2.26}, "formation_energy_with_fermi_level_in_mid_gap_eV": 1.4, "growth_for_these_energies": {"favours_the_defect": "most", "chemical_potentials_from_elements_at_0_K_eV": {"H": -0.71}, "in_equilibrium_with": ["H₂ gas at 1000 K and 1 bar"]}}, "ground_state": {"method": "r²SCAN", "program": "our DFT code", "energy_above_hull_meV_per_atom": 18, "magnetic_order": "none"}, "notes_on_the_results": {"notes": ["Aligned by the mean electrostatic potential, HSE06's valence-band top lies 0.39 eV below r²SCAN's, and its conduction-band bottom 0.18 eV above r²SCAN's, whose gap is 1.11 eV with the supercell's settings. Unless it is said below, a deep level stays put while those edges move, so its depth changes by that edge's shift.", "The level (+1/−1) takes more than one electron at once (negative U), and there the charge 0 lies 0.72 eV higher by a hydrogen-like estimate.", "At a charge of +1, it has 1 Se at 1.48 Å. At a charge of −1, it has 1 Si at 1.49 Å, and one Ag atom has moved 1.4 Å off its site.", "The remaining notes are on the crystal's structure and ground state.", "An estimate puts this formula's other structure higher. It rests on a stored DFT result in our DFT code's r²SCAN+rVV10, shifted by a fit to the scale of our DFT code's r²SCAN. Only the shift depends on a structure that a learned potential relaxed."]}, "run_times": {"this_property": ["Our DFT code, r²SCAN single point (24 atoms, 18 k-points): 22 s on 4 vCPUs (AMD EPYC).", "Our DFT code, HSE06 single point with band energies (24 atoms, 36 k-points, bands at 3 k-points): 8.3 min on 32 vCPUs (AMD EPYC).", "Our DFT code, r²SCAN single point with band energies (24 atoms, 36 k-points, bands at 4 k-points): 13 s on 16 vCPUs (AMD EPYC).", "Our DFT code, r²SCAN DFPT Γ-point phonons, permittivity and Born charges with their ground state (24 atoms, 48 k-points, further k-points of its own for the field's response): 8.9 min on 16 vCPUs (AMD EPYC).", "pydefect, finite-size charge corrections, 12 runs: 2 to 4 s each on 4 vCPUs, summing to 32 s.", "Its runs, timed or not, include those on the perfect crystal, and any on an element, but not those behind its hull of competing phases."]}}